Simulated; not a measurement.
{"formula": "K2LaSmS4", "space_group": "P2/m", "property": "refractive index and optical absorption", "method": {"name": "r²SCAN+rVV10 by independent particles, moved to HSE06's gap, without excitons, local fields, phonons or spin–orbit coupling", "program": "our DFT code", "known_error": "We have no test with 4f electrons held in the core, and in our tests on 54 other crystals with direct gaps over 1.2 eV, it missed the refractive index measured below the gap by 3% on average."}, "notes": ["The 4f electrons of Sm are held in the core, so every transition from or to them is missing, and the real crystal can absorb light below these onsets. r²SCAN+rVV10 misplaces the f levels of La, so the transitions from or to them are unreliable.", "The onsets share the error of HSE06's gap. In our tests on six semiconductors with 4f electrons in the core, HSE06's gap was narrower than the measured one, mostly an edge of absorption, by 0.35 eV on average and by up to 0.6.", "The remaining notes are on the crystal's structure and ground state.", "Sm is calculated as trivalent, with its 4f electrons held in the core, so their moment and levels are left out. Its PAW file is pslibrary's, regenerated with an added f projector that was set by agreement with VASP.", "Sm's empty 4f level may really lie below the conduction band, and narrow the gap.", "The gap in r²SCAN+rVV10 is usually too narrow, unless a real 4f level lies inside it."], "structure": {"cell": {"a": 7.262, "b": 4.19, "c": 7.661, "beta": 108.39}, "sites": [["K", "1a", 0, 0, 0], ["K", "1e", 0.5, 0.5, 0], ["La", "1f", 0, 0.5, 0.5], ["Sm", "1g", 0.5, 0, 0.5], ["S", "2m", 0.2441, 0, 0.7113], ["S", "2n", 0.2702, 0.5, 0.2911]], "relaxed_in": "r²SCAN+rVV10", "starting_structure": "a calculated one from the Alexandria database"}, "values": {"refractive_index_at_long_wavelengths": 2.16, "electronic_permittivity": 4.65, "refractive_index_at_589_nm": 2.26, "refractive_index_at_589_nm_by_polarisation": {"perpendicular to the ab plane": 2.16, "along b": 2.31, "along a": 2.31}, "birefringence_at_long_wavelengths": 0.116, "birefringence_at_589_nm": 0.146, "abbe_number": 14, "onset_of_direct_absorption_at_1_per_μm_eV": 3.61, "onset_above_band_gap_eV": 0.33, "onset_of_direct_absorption_at_10_per_μm_eV": 3.8, "direct_absorption_at_589_nm_per_μm": 0, "efficiency_of_an_ideal_solar_cell_0.5_μm_thick_by_direct_absorption_percent": 0.9}, "ground_state": {"method": "r²SCAN+rVV10", "program": "our DFT code", "energy_above_hull_meV_per_atom": 4, "magnetic_order_without_4f_moments": "none"}, "notes_on_the_results": {"notes": ["Every transition is moved up by 0.57 eV, which makes the least direct gap 3.30 eV, as in HSE06. The band gap in HSE06 is 3.28 eV, and without phonons nothing is absorbed between the two.", "The transition across r²SCAN+rVV10's least direct gap, at Γ, is weak: its Kane energy 2|p|²/m is 0.02 eV, as a mean over polarisations. That is summed over the 2 transitions within about 0.03 eV of the lowest. The first transition at that point whose mean Kane energy is 1 eV or more lies 0.43 eV higher.", "Direct absorption that is under 1 per μm, but can still matter in a thick piece, begins at the least direct gap of 3.30 eV.", "Some polarisation reaches 1 per μm at 3.57 eV, and at 3.66 eV all of them do, a spread of 0.10 eV. The first polarisation lies along b and the last perpendicular to the ab plane, 90° apart.", "Up to 10 eV, the mean ε₂, smoothed by 0.1 eV, has peaks of 5.5 at 4.5 eV and 7.6 at 7.3 eV."]}, "run_times": {"this_property": ["Our DFT code, HSE06 single point with band energies (8 atoms, 48 k-points, bands at 5 k-points): 1.7 min on 16 vCPUs (Intel Xeon).", "Our DFT code, r²SCAN+rVV10 single point with independent-particle optics (8 atoms, 80 k-points, 89 bands, k·p interpolation between the k-points): 92 s on 4 vCPUs (Intel Xeon).", "Our DFT code, r²SCAN+rVV10 single point with independent-particle optics (8 atoms, 80 k-points, 1 k-point for the optics, 35 empty bands): 42 s on 4 vCPUs (Intel Xeon).", "Together these used 37 vCPU-minutes."]}}